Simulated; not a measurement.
{"formula": "AgAuCl6", "space_group": "C2/m", "property": "band gap", "method": {"name": "HSE06, without phonons or spin–orbit coupling, but for the values that name the coupling", "program": "dft", "known_error": "In our one test on a compound with trivalent Cu, Ag or Au, the mixed-valent AgO, HSE06's gap was a few tenths of an eV narrower than the measured one, though it often overstates other metals' gaps between d levels."}, "notes": ["The change that spin–orbit coupling makes to the gap is from HSE06 made self-consistent with it.", "Coordinates of k are in the reciprocal axes of the conventional cell."], "caution": "The crystal's structure or ground state is in some doubt; see the notes after the results.", "structure": {"cell": {"a": 7.27, "b": 8.262, "c": 7.346, "beta": 103.59}, "sites": [["Ag", "2a", 0, 0, 0], ["Au", "2c", 0, 0, 0.5], ["Cl", "4i", 0.3511, 0, -0.034], ["Cl", "8j", 0.0529, 0.1952, 0.2957]], "relaxed_in": "r²SCAN+rVV10", "starting_structure": "a calculated one from the Alexandria database"}, "values": {"band_gap_eV": 1.79, "gap_type": "direct", "valence_top_at": "zone-boundary point k = (0, 1, 0)", "conduction_bottom_at": "zone-boundary point k = (0, 1, 0)", "least_direct_gap_eV": 1.79, "band_gap_with_spin_orbit_eV": 1.78, "least_direct_gap_with_spin_orbit_eV": 1.78}, "ground_state": {"method": "r²SCAN+rVV10", "program": "dft", "energy_above_hull_meV_per_atom": 54, "band_gap_eV": 0.82, "band_gap_with_spin_orbit_eV": 0.81, "magnetic_order": "none"}, "notes_on_the_results": {"notes": ["In hindsight, the test on AgO probably shows no error of HSE06's.", "The remaining notes are on the crystal's structure and ground state.", "The crystal's relaxation moved far from the starting structure."]}, "run_times": {"this_property": ["HSE06 single point with band energies, 2 runs (8 atoms): 5 s (18 k-points, bands at 1 k-point) and 24 s (75 k-points, bands at 5 k-points) on 16 vCPUs (Intel Xeon).", "HSE06+SOC single point with band energies (8 atoms, 18 k-points, bands at 1 k-point): 46 s on 16 vCPUs (Intel Xeon).", "Together these used 20 vCPU-minutes."]}}